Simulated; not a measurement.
{"formula": "Ba6Te3SeS2", "space_group": "C2/m", "property": "point defect", "of": {"defect": "La on Ba's site", "site": ["Ba", "4i", 0.2376, 0, 0.729]}, "method": {"name": "r²SCAN+rVV10 supercell at one k-point, searched from several starting structures in PBEsol, corrected for its size, and set against HSE06's band edges", "program": "VASP 6.6.1, with our DFT code for the band edges and the permittivity, and pydefect 0.10.1 for the correction"}, "notes": ["Charges from +1 to −1 were calculated, in a supercell of 48 atoms whose images lie 12.6 Å apart. There, at one mean-value k-point, away from Γ, VASP relaxed eleven defect structures with PBEsol, and then, with r²SCAN+rVV10, the best at each charge that the defect held. A relaxation stops, often at its first step in the second functional, once it is predicted to gain under 4 meV more in the first or 8 meV in the second, and that gain is counted. One that runs out of steps may have up to 50 meV left. The size correction (after Kumagai and Oba) uses a static permittivity of 12.1 to 12.3 by axis. Of two sites it is on the one that is lowest at a charge of +1, by 0.02 eV in PBEsol. Its other charges were started only there, and on another site its levels may differ.", "Only the nearest neighbours are listed, so longer bonds may be left out.", "The remaining notes are on the crystal's structure and ground state.", "The gap in r²SCAN+rVV10 is typically 20 to 30% too narrow, by our tests.", "With spin–orbit coupling a gap in r²SCAN+rVV10 is usually too narrow, so it needn't be nearer the real one than the gap without."], "caution": "Some of these results are doubtful; see the notes after them.", "structure": {"cell": {"a": 8.233, "b": 14.259, "c": 8.277, "beta": 109.37}, "sites": [["Ba", "4i", 0.2376, 0, 0.729], ["Ba", "8j", 0.246, 0.3306, 0.73], ["Te", "2a", 0, 0, 0], ["Te", "4g", 0, 0.3351, 0], ["Se", "2d", 0, 0.5, 0.5], ["S", "4h", 0, 0.167, 0.5]], "relaxed_in": "r²SCAN+rVV10", "starting_structure": "a calculated one from the Alexandria database"}, "values": {"host_band_gap_eV": 2.35, "stable_charges": [1, 0], "transition_levels": [{"charges": "+1/0", "above_valence_band_eV": 2.31, "below_conduction_band_eV": 0.04, "kind": "shallow donor"}], "formation_energy_with_fermi_level_at_valence_band_top_eV": {"+1": -1.7, "0": 0.61}, "formation_energy_with_fermi_level_in_mid_gap_eV": -0.52, "growth_for_these_energies": {"favours_the_defect": "most", "chemical_potentials_from_elements_at_0_K_eV": {"La": -0.04, "Ba": 0.0}, "in_equilibrium_with": ["the phases into which the crystal would decompose, in its place", "solid BaS from the Materials Project", "solid LaS from the Materials Project"]}}, "ground_state": {"method": "r²SCAN+rVV10", "program": "our DFT code", "energy_above_hull_meV_per_atom": 26, "magnetic_order": "none"}, "notes_on_the_results": {"notes": ["Aligned by the mean electrostatic potential, HSE06's valence-band top lies 0.28 eV below r²SCAN+rVV10's, and its conduction-band bottom 0.24 eV above r²SCAN+rVV10's, whose gap is 1.83 eV with the supercell's settings. These values leave out spin–orbit coupling, which narrows the ground state's gap by 0.23 eV. Unless it is said below, a deep level stays put while those edges move, so its depth changes by that edge's shift.", "The level (+1/0) is shallow: no deeper state of its electron was found by a search that began in PBEsol, and a hydrogen-like model with a calculated band mass of 0.39 free-electron masses binds it by roughly 0.036 eV.", "At a charge of +1, it has 2 S at 2.93 Å, 1 Se at 3.08 Å and 3 Te at 3.26 to 3.31 Å, where Ba had 2 S at 3.26 Å, 1 Se at 3.31 Å and 3 Te at 3.43 to 3.47 Å.", "These energies put the crystal 26 meV per atom above its competing phases of other formulas, which is within the functional's error, so it is taken as level with them, which narrows the chemical potentials' range or fixes them.", "Where La has a partly filled d or f shell, its levels are less sure, since r²SCAN misplaces such a shell. At a charge of −1 the extra electrons spread widely from each of the search's usual starting structures that settled in PBEsol, whose conduction band lies too low. So four distorted starting structures were relaxed again at a k-point where that band lies 0.33 eV higher. None gave a settled structure with those electrons localised in the gap. A DX centre isn't ruled out.", "With the Fermi level less than 1.70 eV above the valence-band top its energy is below zero, so it would form until it had pushed the Fermi level back."], "on_the_method": {"known_error": "Twenty donors' levels were 0.15 eV from measured ones on average, but the seven deeper than 0.1 eV were 0.4 off and the worst 1.4; formation energies were 0.5 eV off for Schottky and Frenkel pairs, nearly all in halides, and a like calculation of neutral oxygen vacancies was 0.8 eV off."}}, "run_times": {"this_property": ["Our DFT code, r²SCAN single point, 2 runs (12 atoms): 15 s (3×3×3 k-mesh) and 36 s (100 k-points) on 4 vCPUs (AMD EPYC).", "Our DFT code, r²SCAN single point with band energies, 3 runs (12 atoms, 3×3×3 k-mesh): from 11 s (bands at 47 k-points) to 21 s (bands at 75 k-points) on 16 vCPUs (AMD EPYC), summing to 43 s.", "Our DFT code, HSE06 single point with band energies (12 atoms, 3×3×3 k-mesh, bands at 3 k-points): 3.8 min on 16 vCPUs (Intel Xeon).", "Our DFT code, r²SCAN single point with band energies (12 atoms, 36 k-points, bands at 4 k-points): 29 s on 4 vCPUs (Intel Xeon).", "Our DFT code, r²SCAN DFPT Γ-point phonons, permittivity and Born charges with their ground state (12 atoms, 32 k-points, further k-points of its own for the field's response): 98 s on 16 vCPUs (Intel Xeon).", "pydefect, finite-size charge corrections, 10 runs: 2 to 4 s each on 4 vCPUs, summing to 28 s.", "Its runs, timed or not, include those on the perfect crystal, and any on an element, but not those behind its hull of competing phases."]}}